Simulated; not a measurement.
{"subject": "Diffusion of one Sb adatom on Zr(0001)", "series": ["Adatoms on Zr(0001), in which the adatom changes", "Sb adatoms on metals' close-packed faces, in which the substrate's metal changes"], "substrate": "The cell has Zr₆₄ and one adatom, in 12.74 × 12.74 Å at 60°, and is 22.8 Å high. It was cut from the hcp crystal (a = 3.185 Å in PBEsol, and r²SCAN+rVV10's c/a of 1.589), with close-packed rows along x, and its lowest 32 atoms are held. The clean slab was relaxed in each semilocal method, also from one random shake, which found nothing lower by over 0.02 eV. No other reconstruction was tried, whatever the real face does.", "method": {"PBEsol": "Plane-wave PAW in the DFT code, with a cutoff of 420 eV (the middle of a smooth one), 3 × 3 k-points centred on Γ, Gaussian smearing of 0.15 eV extrapolated to zero, and a dipole correction. Sites and saddles were run without spin, unless a test of each found a lower magnetic state. Each site and saddle is converged to 0.03 eV/Å on DFT's own forces, and each saddle's DFT curvature along its path is negative or nearly zero, unless a doubt says otherwise. Forces had an SCF tolerance of 1e-6 eV an atom, which is looser than the default. Each energy had the default, and the program's search for lower electronic states. In a magnetic slab that search keeps the order of the slab's moments.", "r²SCAN+rVV10": "Converged in the same way at its own lattice constant (+1.5%), with a cutoff of 450 eV. Its points began at PBEsol's, and it had no search of its own for other sites or paths.", "RPBE": "Converged in the same way at its own lattice constant (+2.4%), with a cutoff of 420 eV. Its points began at PBEsol's, and it had no search of its own for other sites or paths.", "search": "The learned potential PET-MAD-S v1.6.0 and then PET-OMAD-S v1.0.0, corrected to this case's 19 PBEsol points, proposed the structures. From 6 unlike places it found 2 sites and traced 3 paths between sites, and 6 exchanges with one surface atom, of which DFT followed the lowest if it came within about 0.6 eV of the hops. Every energy here is DFT's, but which sites a saddle joins, and the stability of each point in other directions, rest on that corrected potential. An exchange that DFT didn't follow can still end far below the adatom's lowest site.", "left_out": "The energies have no zero-point or thermal part, and no spin–orbit coupling. The cell is neutral, and the surface has no defects but those named."}, "known_errors": ["Against 87 measured barriers on flat faces, mostly of metals, r²SCAN+rVV10's median error is 26% (0.08 eV), more often too high than too low, which misses our mark of 20%. Between cases that share an adatom or a substrate and differ by over 0.1 eV, it has the right order in 169 of 186 pairs, with a mean error of 47% of the mean difference. The measurements have errors too, and those of different laboratories sometimes differ severalfold. On the 67 that all three have, the median errors are 25% in r²SCAN+rVV10, 26% in PBEsol and 19% in RPBE.", "Against 26 measured adsorption energies of metal atoms, nearly all on metals, r²SCAN+rVV10's median error is 26% (0.53 eV; always guessing the measured median gives 15%), and it binds too strongly in 21. That misses our mark of 10%.", "A harder search from other starts, begun on another potential, was made for 24 random cases of this sort. It changed none of 31 barriers by over 0.03 eV, and 2 more had a value in only one of the searches. Rearranged structures are only met by chance, and it met one over 0.1 eV below the usual search's lowest in 1 of those cases. In one its lowest site was 1.6 eV (20%) higher.", "In 15 random cases on flat metals, two more layers with a finer k-mesh and more vacuum changed barriers by a mean of 0.01 eV (2% of their mean size) and at most 0.03 eV, and adsorption energies by a mean of 0.04 eV (1% or less of their mean size) and at most 0.14 eV. In 1 case the larger cell gave no barrier. In one more the two cells' lowest sites were unlike structures, 2.8 eV apart.", "In 11 random cases on flat metals, a wider cell changed barriers by a mean of 0.01 eV (3% of their mean size) and at most 0.07 eV, and adsorption energies by a mean of 0.04 eV (1% of their mean size) and at most 0.11 eV. In one more the two cells' lowest sites were unlike structures, 1.1 eV apart."], "meanings": "An adsorption energy is from the clean slab and the free atom, and is negative where the atom binds. A barrier for hopping is the highest saddle on the lowest route that was found from the adatom's lowest site to a copy of it, less that site's energy. A structure counts as rearranged, and not as a site, if an atom of the slab has left its place, or if the adatom lies over 2 Å below where it would touch the slab from above (by covalent radii).", "doubts": ["Some of these results are doubtful; see the notes after them."], "energies_eV": {"barrier for hopping, in the easiest direction": {"PBEsol": 0.15, "r²SCAN+rVV10": 0.087, "RPBE": 0.074}, "adsorption energy": {"PBEsol": -4.824, "r²SCAN+rVV10": -4.632, "RPBE": -3.93}}, "agreement_between_methods": ["The barrier for hopping spans 0.076 eV among these 3 methods, or 73% of their mean size.", "The adsorption energy spans 0.894 eV among these 3 methods, or 20% of their mean size.", "They agree on the sign of each energy that more than one of them gives."], "rates_per_second": {"about": "At 25, 100, 250 and 400 °C, for crossing one copy of that saddle from the site that its barrier counts from, by transition-state theory with no tunnelling or recrossing. Every method takes PBEsol's prefactors, which treat the adatom alone, on a held slab, as a quantum harmonic oscillator. The prefactors haven't been checked against measurements, and an error of 0.1 eV in a barrier changes a rate 49-fold at 25 °C and 5.6-fold at 400 °C.", "hopping, in the easiest direction": {"prefactor": "2.6e12, 2.6e12, 2.6e12, 2.6e12 (from vibrations of 1.9, 2.8 and 3.9 THz at the site, and 2.0 and 4.2 THz across the saddle)", "note": "The barrier is under 3 kT from 25 °C in RPBE, and from 100 °C in r²SCAN+rVV10, and from 400 °C in PBEsol. The motion is then no longer by separate hops, and the rate is only a scale.", "PBEsol": "7.5e9, 2.4e10, 9.2e10, 1.9e11", "r²SCAN+rVV10": "8.7e10, 1.7e11, 3.7e11, 5.7e11", "RPBE": "1.4e11, 2.6e11, 5.0e11, 7.1e11", "fastest_over_slowest": "19, 11, 5.4, 3.7"}}, "routes_in_PBEsol": {"barrier for hopping, in the easiest direction": "Routes of this height span the whole plane. On the corrected potential one of them has 3 moves, of 1.4, 1.1 and 1.0 Å, and advances by (1.6, -2.8) Å."}, "sites_and_saddles_in_PBEsol": {"lowest site": {"place": "a bridge", "nearest_neighbours_A": "2 Zr at 2.85, 1 Zr at 3.08, 1 Zr at 3.14", "height_over_the_clean_slab's_outermost_atom_A": 1.97, "most_displaced_atom_of_the_slab": "Zr, by 0.33 Å", "adatom's_Hirshfeld_moment_muB": 0.0, "change_in_the_work_function_eV": 0.07, "atoms_around_the_adatom_A": "Sb 0.00 0.00 0.00; Zr 1.83 0.16 -2.18; Zr -1.85 0.15 -2.17; Zr -0.01 -2.50 -1.80; Zr -0.01 2.61 -1.75; Zr -0.01 1.01 -4.41; Zr 3.16 -2.69 -1.91"}, "saddle of the hop": {"energy_over_the_lowest_site_eV": 0.15, "place": "an hcp hollow (above an atom of the second layer)", "nearest_neighbours_A": "1 Zr at 2.87, 1 Zr at 2.89, 1 Zr at 2.92", "height_over_the_clean_slab's_outermost_atom_A": 2.24, "most_displaced_atom_of_the_slab": "Zr, by 0.08 Å", "adatom's_Hirshfeld_moment_muB": 0.0, "change_in_the_work_function_eV": 0.14, "adatom's_rough_share_of_the_motion_along_the_path": 0.66, "atoms_around_the_adatom_A": "Sb 0.00 0.00 0.00; Zr 1.53 -0.78 -2.29; Zr -1.69 -0.76 -2.22; Zr -0.10 1.95 -2.17; Zr -0.07 -3.52 -2.17; Zr 3.11 1.97 -2.19"}}, "clean_surface": {"work_function_eV": {"PBEsol": 4.28, "r²SCAN+rVV10": 4.06, "RPBE": 4.03}, "top_layer's_d_band_centre_from_the_Fermi_level_eV": {"PBEsol": {"Zr": 1.35}}, "largest_Hirshfeld_moment_of_an_atom_muB": {"PBEsol": 0.0, "r²SCAN+rVV10": 1.06, "RPBE": 0.62}}, "free_atom": {"moment_muB": {"PBEsol": 3.0, "r²SCAN+rVV10": 3.0, "RPBE": 3.0}}, "notes_on_the_results": {"doubts": ["For the lowest site, saddle of the hop and clean slab, the program warned in RPBE that it couldn't confirm the electronic state as the lowest.", "The clean slab is magnetic in r²SCAN+rVV10 (up to 1.06 μB on an atom) and RPBE (up to 0.62 μB on an atom), but not in PBEsol. That magnetism may be an error of the functional, which its values then carry."]}, "run_times": ["r²SCAN+rVV10 relaxation of a bulk metal in the DFT code (2 atoms): 15 s on 8 vCPUs (AMD EPYC).", "r²SCAN+rVV10 relaxation of a clean slab (64 atoms): 4,417 s on 16 vCPUs (AMD EPYC).", "PBEsol relaxation of a bulk metal in the DFT code (2 atoms): 10 s on 8 vCPUs (AMD EPYC).", "PBEsol relaxation of a clean slab, 2 runs (64 atoms): 70 to 541 s each on 16 vCPUs (AMD EPYC).", "search for sites and paths on the learned potential PET-MAD-S v1.6.0 (65 atoms): 357 s on 8 vCPUs (Intel Xeon).", "PBEsol single points that steer the search in the DFT code, 2 runs (65 atoms): 18 to 23 s each on one H100.", "search for sites and paths on the learned potential PET-OMAD-S v1.0.0, corrected to the DFT points so far, 4 runs (65 atoms): 55 to 710 s each on 8 vCPUs (AMD EPYC, Intel Xeon).", "PBEsol points that settle a minimum, and its search for lower states, in the DFT code, 2 runs (65 atoms): 29 to 34 s each on one H100.", "PBEsol points that settle a saddle, and its search for lower states, in the DFT code, 2 runs (65 atoms): 42 to 60 s each on one H100.", "PBEsol single point of a clean slab, with the search for lower states, in the DFT code (64 atoms): 431 s on 16 vCPUs (AMD EPYC).", "PBEsol states of a free atom in the DFT code (1 atoms): 12 s on 8 vCPUs (AMD EPYC).", "PBEsol single points for the adatom's vibrations in the DFT code, 2 runs (65 atoms): 19 to 26 s each on one H100.", "r²SCAN+rVV10 single point of a clean slab, with the search for lower states, in the DFT code (64 atoms): 990 s on 16 vCPUs (AMD EPYC).", "r²SCAN+rVV10 states of a free atom in the DFT code (1 atoms): 40 s on 8 vCPUs (AMD EPYC).", "r²SCAN+rVV10 points that settle a minimum, and its search for lower states, in the DFT code, 2 runs (65 atoms): 55 to 61 s each on one H100.", "r²SCAN+rVV10 points that settle a saddle, and its search for lower states, in the DFT code, 2 runs (65 atoms): 85 to 94 s each on one H100.", "RPBE relaxation of a bulk metal in the DFT code (2 atoms): 9 s on 8 vCPUs (AMD EPYC).", "RPBE relaxation of a clean slab, 2 runs (64 atoms): 153 to 916 s each on 16 vCPUs (Intel Xeon).", "RPBE single point of a clean slab, with the search for lower states, in the DFT code (64 atoms): 1,692 s on 16 vCPUs (Intel Xeon).", "RPBE states of a free atom in the DFT code (1 atoms): 14 s on 8 vCPUs (AMD EPYC).", "RPBE points that settle a minimum, and its search for lower states, in the DFT code, 2 runs (65 atoms): 47 to 62 s each on one H100.", "RPBE points that settle a saddle, and its search for lower states, in the DFT code, 2 runs (65 atoms): 61 to 79 s each on one H100."]}